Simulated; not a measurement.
{"formula": "YbTe2", "space_group": "P4/nmm", "property": "magnetic moments under pressure", "method": {"name": "r²SCAN+rVV10, from cells of slightly less and more volume with the shape and atoms relaxed, at 0 K", "program": "dft", "known_error": "In our tests of r²SCAN on three strongly magnetic metals, the net moment's fall with pressure was within 12% of the measured one in two of them, but three times too small in YFe₂, and in 29 crystals whose d ln m/d ln V was 1 or more, another meta-GGA found no magnetic order in half, and typically differed by a factor of two in the rest."}, "notes": ["The values leave out spin–orbit coupling.", "The remaining notes are on the crystal's structure and ground state.", "r²SCAN binds trivalent Yb too weakly, by about 0.6 eV for each Yb atom beyond its usual error, and divalent YbCl₂ by 0.4, in our tests against measurement. It also puts Yb's filled 4f levels too high, which narrows the gap of a compound of divalent Yb or closes it."], "caution": "The crystal's structure or ground state is in some doubt; see the notes after the results.", "structure": {"origin_choice": 2, "cell": {"a": 4.336, "c": 9.248}, "sites": [["Yb", "2c", 0.25, 0.25, 0.2902], ["Te", "2a", 0.75, 0.25, 0], ["Te", "2c", 0.25, 0.25, 0.6323]], "relaxed_in": "r²SCAN+rVV10", "starting_structure": "a calculated one from the Materials Project"}, "values": {"log_moment_slope_with_log_volume": 0.17, "hydrostatic_bulk_modulus_GPa": 47.1}, "ground_state": {"method": "r²SCAN+rVV10", "program": "dft", "energy_above_hull_meV_per_atom": 46, "magnetic_order": "antiferromagnetic", "kind_of_order_is_decided_in_this_method": false}, "notes_on_the_results": {"notes": ["With 2% less and more volume (steps of 0.02 in ln V), and the shape and atoms relaxed, in the same magnetic order, the pressure changes by +0.99 and −0.89 GPa, which is a bulk modulus of 47.1 GPa. Each 1% of volume changes a by 0.23% and c by 0.54%.", "The integral of the spin density's size, which is 0.14 μB per atom, changes by −0.47% when squeezed and by +0.22% when stretched, so d ln m/d ln V is 0.17.", "The remaining notes are on the crystal's structure and ground state.", "The magnetic order is undecided, since the lowest states are too close to rank with confidence. DFT often gives a metal weak moments that the real one lacks, so this one's may not be real.", "In its magnetic order, a distortion strains the crystal by up to 0.6% and shifts atoms by up to 0.02 Å, which is averaged out in the structure that is given.", "With an open 4f shell on Yb, the crystal may really have a gap: in our tests r²SCAN left none in NaYbS₂, to which HSE06 gave 2.2 eV.", "Spin–orbit coupling takes the ground state's density of states at the Fermi level from 1.56 to 2.07 per eV per atom. So large a change may come from a sharp peak, and is then unreliable.", "Spin–orbit coupling takes the ground state's largest spin moment from 0.36 to 0.25 μB."]}, "run_times": {"this_property": ["r²SCAN+rVV10 relaxation in a fixed cell, 9 runs (12 atoms, 252 k-points, spin-polarised): from 2.2 min (1 step) to 6.5 min (5 steps) on 16 vCPUs (AMD EPYC), summing to 44 min."]}}